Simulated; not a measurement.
{"formula": "NpGe2F8", "space_group": "C2/m", "property": "Mössbauer parameters", "of": {"nucleus": "237Np"}, "method": {"name": "r²SCAN+rVV10", "program": "dft", "known_error": "In our tests its isomer shifts missed 6 measured ones by 6 mm/s on average, of a range of 92."}, "notes": ["The parameters are for atoms at rest. They are calculated with harder PAW data than usual. Velocities are for the γ ray of 59.54 keV. The coupling is eQVzz, for the ground level's tabulated quadrupole moment Q of +3886 mb (Stone, IAEA, INDC(NDS)-0833, 2021).", "The isomer shift is against NpAl₂, from the density at the nucleus by a straight line that is fitted to the measured shifts of 6 sites. So few sites, of which only one is in a metal, make the known error itself unsure. The one of Np(VI) was missed by 16 mm/s when it was left out of the fit. We haven't compared this nucleus's calculated couplings with measured ones.", "Spin–orbit coupling is left out, which can move the gradients at and beside Np. In our tests it moved some heavy elements' by next to nothing, and Bi's in Bi₂Se₃ by over half.", "The gradients are those of the magnetic state, whose order, uneven filling of the orbitals or slight distortion can give a site a gradient or an asymmetry that the structure's symmetry forbids.", "The remaining notes are on the crystal's structure and ground state.", "A partly filled 5f shell has several states in r²SCAN, and a calculation can end in one that is up to 0.1 eV per atom above the lowest, with another gap and another ranking of the magnetic orders.", "The ground state's moments on neptunium are the spins alone, without the orbital moments that spin–orbit coupling brings. The real moments on neptunium, and their order, may be quite different, or they may vanish.", "r²SCAN puts the filled 5f levels of neptunium too high and the empty ones too low, so the real gap may be much wider than r²SCAN's, as it was by 1.5 to 2 eV in our tests of three dioxides.", "r²SCAN+rVV10 can choose the wrong magnetic order, or give one to a crystal that really has none."], "caution": "The crystal's structure or ground state is in some doubt; see the notes after the results.", "structure": {"cell": {"a": 13.361, "b": 5.021, "c": 4.767, "beta": 98.35}, "sites": [["Np", "2a", 0, 0, 0], ["Ge", "4i", 0.3348, 0, 0.4088], ["F", "4i", 0.1441, 0, 0.8739], ["F", "4i", 0.4207, 0, 0.1396], ["F", "8j", 0.083, 0.2472, 0.3686]], "relaxed_in": "r²SCAN+rVV10", "starting_structure": "a calculated one from the Alexandria database"}, "values": {"sites": {"Np": {"isomer_shift_mm_per_s": 0, "quadrupole_coupling_mm_per_s": null}}}, "ground_state": {"method": "r²SCAN+rVV10", "program": "dft", "energy_above_hull_meV_per_atom": 87, "magnetic_order": "ferromagnetic", "kind_of_order_is_decided_in_this_method": false}, "notes_on_the_results": {"notes": ["At Np the calculation gives a quadrupole coupling eQVzz of −116.79 mm/s, from Vzz = −59.7 at 40° to its shortest bond (to F) and η = 0.77, with Vzz in 10²¹ V/m².", "No quadrupole coupling is given as a value, since the f shell may be partly filled, and this calculation can't be relied on for which of its orbitals are filled.", "No hyperfine field is given, since at Np it usually comes mostly from the 5f electrons' orbital moment, which needs spin–orbit coupling.", "The remaining notes are on the crystal's structure and ground state.", "The crystal's relaxation moved far from the starting structure.", "The magnetic order is undecided, since the lowest states are too close to rank with confidence.", "The gap depends on the order: in r²SCAN+rVV10 and on the same k-points, another state, with opposed spins and no net moment, has a gap that is 0.07 eV wider."]}, "run_times": {"this_property": ["r²SCAN+rVV10 single point with electric field gradients (11 atoms, 240 k-points, spin-polarised, 800 eV cutoff): 76 s on 16 vCPUs (Intel Xeon)."]}}